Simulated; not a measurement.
{"formula": "LiAg2SbSe4", "space_group": "I-4", "property": "spin–orbit splittings at the band edges", "method": {"name": "r²SCAN with spin–orbit coupling", "program": "dft", "known_error": "In our tests on 11 semiconductors with no atom heavier than tellurium, r²SCAN's split-off energies were typically 5% under the measured ones (in Carrier and Wei, arXiv:cond-mat/0403409), while its gaps are usually too narrow, and its spin splittings have had only one test against measurement (Sakano et al., arXiv:1205.3005)."}, "notes": ["The bands, and so the gap, were made self-consistent with spin–orbit coupling, with no atom moved.", "Coordinates of k are in the reciprocal axes of the conventional cell.", "The remaining notes are on the crystal's structure and ground state.", "r²SCAN+rVV10 puts Cu's and Ag's filled d levels too high, so such a compound's gap is typically 0.6 to 1.1 eV too narrow, and can close."], "caution": "Some of these results are doubtful; see the notes after them.", "structure": {"cell": {"a": 6.005, "c": 11.605}, "sites": [["Li", "2a", 0, 0, 0], ["Ag", "2b", 0, 0, 0.5], ["Ag", "2c", 0, 0.5, 0.25], ["Sb", "2d", 0, 0.5, 0.75], ["Se", "8g", 0.2319, 0.2522, 0.8771]], "relaxed_in": "r²SCAN+rVV10", "starting_structure": "a calculated one from the Alexandria database"}, "values": {"r²SCAN_gap_without_the_coupling_eV": 0.62, "r²SCAN_gap_with_the_coupling_eV": 0.58, "valence_top_at": "near k = (0.01, 0.01, 0)", "conduction_bottom_at": "Γ", "valence_split_off_energy_eV": 0.21, "valence_spin_splitting_meV": 7, "valence_spin_splitting_coefficient_α_eV_Å": 0.24, "conduction_spin_splitting_meV": 0, "conduction_spin_splitting_coefficient_α_eV_Å": "under 0.05"}, "ground_state": {"method": "r²SCAN+rVV10", "program": "dft", "energy_above_hull_meV_per_atom": 41, "magnetic_order": "none"}, "notes_on_the_results": {"notes": ["r²SCAN's gap with the coupling, 0.58 eV, is well under HSE06's with spin–orbit coupling, 1.11, which can make the spin splittings many times too large.", "Without the coupling, the valence edge at Γ has three levels within 143 meV. With it, the second pair of levels there lies 109 meV lower than the first, and the third 289 meV lower. That fits one threefold level which the crystal field has split, with a split-off energy of 209 meV, though the levels' orbitals weren't examined.", "Without the coupling, the conduction edge isn't a threefold level that lies clear of the other bands, so it gets no split-off energy.", "Spins at the valence edge: the band's two branches lie 7.1 meV apart. The edge lies 0.015 Å⁻¹ from Γ, where time reversal makes them meet, and 1.9 meV higher than the band there. Near Γ they part by 2αk, with a linear coefficient α of 0.24 eV Å across [0 0 1] and next to nothing along it. The spins turn the opposite way to k as k goes round the point, in Dresselhaus's pattern. Their component along any one axis makes up at most 50% of their squared length, with each direction of k weighted by its splitting squared. Rashba's pattern makes up 0% of the spins' squared length, with the same weights.", "Spins at the conduction edge: the band's two branches lie within 1 meV of each other. Near Γ they have no splitting that is linear in k, or one with a coefficient under 0.05 eV Å. The fit gives about 0.019, which is too small to be resolved here."]}, "run_times": {"this_property": ["r²SCAN single point, 2 runs (8 atoms): 9 s (4×4×4 k-mesh) and 15 s (200 k-points) on 4 vCPUs (Intel Xeon).", "r²SCAN single point with band energies, 2 runs (8 atoms, 5×5×5 k-mesh): 21 s (bands at 3 k-points) and 56 s (bands at 97 k-points) on 4 vCPUs (Intel Xeon).", "r²SCAN+SOC single point with band energies (8 atoms, 75 k-points, with a search for the band edges over many further k-points): 57 s on 16 vCPUs (Intel Xeon).", "Together these used 22 vCPU-minutes."]}}